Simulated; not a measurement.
{"formula": "Sr2AlGeAs", "space_group": "P2_1/m", "property": "band gap", "method": {"name": "HSE06, without phonons or spin–orbit coupling, but for the values that name the coupling", "program": "dft", "known_error": "In our tests on 27 semiconductors to which it gave under 1 eV, HSE06 missed the measured gap by 0.2 eV on average."}, "notes": ["HSE06's band edges were sought on its k-mesh, at points where the ground state's bands lie at or near their edges, and where its own levels pointed to a narrower gap. So a place that symmetry doesn't fix is usually taken from those bands, and is only rough.", "Coordinates of k are in the reciprocal axes of the conventional cell."], "values": {"band_gap_eV": 0.58, "gap_type": "indirect", "valence_top_at": "Γ", "conduction_bottom_at": "near k = (0.31, 0.46, −0.22)", "least_direct_gap_eV": 0.96, "least_direct_gap_at": "Γ", "band_gap_with_spin_orbit_eV": 0.57}, "structure": {"cell": {"a": 7.631, "b": 4.271, "c": 9.416, "beta": 107.11}, "sites": [["Sr", "2e", 0.1755, 0.25, 0.4042], ["Sr", "2e", 0.2329, 0.25, 0.9604], ["Al", "2e", 0.5024, 0.25, 0.7288], ["Ge", "2e", 0.6838, 0.25, 0.3039], ["As", "2e", 0.8252, 0.25, 0.8242]], "relaxed_in": "r²SCAN+rVV10", "starting_structure": "a calculated one from the Alexandria database"}, "ground_state": {"method": "r²SCAN+rVV10", "program": "dft", "energy_above_hull_meV_per_atom": 81, "band_gap_eV": 0.33, "magnetic_order": "none"}, "notes_on_the_results": {"notes": ["The gap with spin–orbit coupling is HSE06's, less the 0.01 eV that the coupling takes from the gap in r²SCAN on this structure."]}, "run_times": {"this_property": ["HSE06 single point with band energies (10 atoms, 48 k-points, bands at 7 k-points): 32 s on 16 vCPUs (Intel Xeon).", "r²SCAN single point, 2 runs (10 atoms): 10 s (36 k-points) and 25 s (140 k-points) on 4 vCPUs (Intel Xeon).", "r²SCAN single point with band energies (10 atoms, 80 k-points, bands at 142 k-points): 12 s on 16 vCPUs (Intel Xeon).", "r²SCAN single point with band energies, 3 runs (10 atoms, 80 k-points): from 15 s to 18 s (both of those: bands at 15 k-points) on 4 vCPUs (Intel Xeon), summing to 51 s.", "r²SCAN+SOC single point with band energies (10 atoms, 48 k-points, with a search for the band edges over many further k-points): 22 s on 16 vCPUs (Intel Xeon).", "Together these used 23 vCPU-minutes.", "Of these, the runs added for a study of the band edges with spin–orbit coupling (methods run: r²SCAN, r²SCAN+SOC) used 15 vCPU-minutes.", "A calculation may also rest on runs that weren't added for it."]}}